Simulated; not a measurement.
{"formula": "YZrRhIr", "space_group": "P4mm", "property": "optical response and colour of a metal", "method": {"name": "r²SCAN", "program": "dft", "known_error": "In our tests on 21 metals, its reflectance near 633 nm missed the measured one by 4 percentage points in the median, but by 19 to 28 in copper, TiN and AuAl₂, and in an earlier test by 38 in VN."}, "notes": ["The spectrum is that of independent particles, without local fields or spin–orbit coupling. The free electrons' damping isn't calculated, but taken as 0.1 eV. The transitions between bands are smeared by 0.1 eV, and their lifetimes, which would smooth peaks and dips, are left out.", "A reflectance is a flat surface's at normal incidence, and the colour is that of its mirror reflection in daylight. They and ε are means over polarisations. The film is free-standing and has that mean ε, and the sunlight is AM1.5G. The sphere is far smaller than the wavelength, and a value for a range is a mean over photon energy.", "The lowest plasmon is taken as the first energy at which ε₁ rises through zero with an ε₂ under 2, or under 5 if that zero is sharp. The strongest peak of energy loss can lie far higher. Over 8 eV ε₁ often grazes zero, so the plasmon can be many eV wide, and another zero could have counted. Its energy hasn't been tested against measurement."], "values": {"unscreened_plasma_energy_of_free_electrons_eV": 5.13, "least_unscreened_plasma_energy_over_polarisations_eV": 4.82, "polarisation_of_plasmon_and_onset": "along c", "lowest_plasmon_eV": 11.53, "interband_onset_eV": null, "reflectance_percent": {"450 nm": 39, "550 nm": 45, "633 nm": 49, "650 nm": 50}, "permittivity_at_633_nm": {"ε1": -0.83, "ε2": 14}, "interband_ε2": {"0.5 eV": 55, "0.75 eV": 31, "1 eV": 25, "1.25 eV": 21, "1.5 eV": 18, "2 eV": 13, "3 eV": 11, "5 eV": 12}, "plasmonic_quality_−ε1/ε2_at_633_nm": 0.06, "colour_CIELAB": {"L*": 73, "a*": 2, "b*": 7, "C*": 7}, "sunlight_absorbed_by_an_opaque_piece_percent": 44, "daylight_through_a_10_nm_film_percent": 34, "width_of_hyperbolic_range_eV": 0.0, "absorption_of_a_small_sphere_in_water_um2_per_um3": {"400 to 700 nm": 17, "700 to 1350 nm": 6.9}, "mean_interband_ε2_from_800_to_2500_nm": 28}, "structure": {"cell": {"a": 3.289, "c": 7.012}, "sites": [["Y", "1a", 0, 0, 0], ["Zr", "1a", 0, 0, 0.4982], ["Rh", "1b", 0.5, 0.5, 0.7208], ["Ir", "1b", 0.5, 0.5, 0.2744]], "relaxed_in": "r²SCAN", "starting_structure": "a calculated one from the Alexandria database"}, "ground_state": {"method": "r²SCAN", "program": "dft", "energy_above_hull_meV_per_atom": 47, "magnetic_order": "none"}, "notes_on_the_results": {"notes": ["The free electrons' plasma energy is 5.13 eV (4.8 across c and 5.7 along c). The plasmon is given for light polarised along c, where the crystal conducts best. That polarisation's ε₁ first rises through zero at 1.89 eV, but with an ε₂ of 14 that is too damped to count as a plasmon. The lowest zero that is sharp, or has little loss, is the plasmon at 11.53 eV.", "Up to 8 eV, the mean ε₂ of the transitions between bands has a local peak of 17 at 4.2 eV. For light polarised along c, the ε₂ of the transitions between bands is already over 1 at 0.3 eV, the lowest energy that is looked at, so no onset is given. A clear window, in which it stays under 1 just above the plasmon, is looked for only where the plasmon lies under 5 eV.", "At 633 nm, by axis, ε is −1.5 + 14i across c and 0.55 + 13i along c. Depending on the polarisation, it reflects 50% across c and 46% along c, a contrast of 4 points.", "Between 0.5 and 5 eV, a small sphere of it in water absorbs with its most prominent peak at 3.12 eV, where its cross-section for each volume is 19 μm² per μm³ and ε is 2.5 + 11i for the polarisation that absorbs most. By 5 eV that cross-section has risen further, to 45. The sphere's plasmon needs ε₁ near −3.5 and a small ε₂.", "From 4.25 eV to 4.63 eV, ε₁ is negative for one polarisation and positive for another, and that is the widest of several such stretches. But to count as hyperbolic it has to be larger in size than ε₂ in both, and no such range is 0.05 eV wide. Within that stretch it comes nearest at 4.43 eV, where ε is −2.0 + 16i across c and 2.2 + 17i along c."]}, "run_times": {"this_property": ["r²SCAN single point with independent-particle optics (4 atoms, 768 k-points, 192-point k-mesh for the optics, 73 bands, k·p interpolation between the k-points): 41 s on 4 vCPUs (AMD EPYC)."]}}